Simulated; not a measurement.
{"formula": "GeTeSe", "space_group": "Immm", "property": "Bader charges", "method": {"name": "r²SCAN+rVV10, with Bader's analysis of the density", "program": "our DFT code", "known_error": "In our tests on over 100 crystals, our DFT code's and VASP's mean charges of an element differed by 0.01 e in the median, and by about 0.3 e at most, in perchlorates, where our DFT code's match a calculation with all the electrons."}, "notes": ["A Bader charge is not an oxidation state: in a salt it's usually smaller, and in an alloy it also counts how the atoms share the space.", "Our own script averages the atoms' charges, and gives any maximum of the density on a bond between two like atoms of a non-metal or metalloid to those atoms.", "Electrons between the atoms, as in an electride, count as an atom's unless the density has a maximum there.", "The values leave out spin–orbit coupling."], "structure": {"cell": {"a": 3.752, "b": 7.76, "c": 12.373}, "sites": [["Ge", "4i", 0, 0, 0.1351], ["Te", "4g", 0, 0.2572, 0], ["Se", "4j", 0.5, 0, 0.2585]], "relaxed_in": "r²SCAN+rVV10", "starting_structure": "a calculated one from the Alexandria database"}, "values": {"mean_charges_e": {"Ge": 0.69, "Te": -0.13, "Se": -0.56}, "mean_basin_volumes_Å3": {"Ge": 17.9, "Te": 37.9, "Se": 34.2}}, "ground_state": {"method": "r²SCAN+rVV10", "program": "our DFT code", "energy_above_hull_meV_per_atom": 65, "magnetic_order": "none"}, "run_times": {"this_property": ["Our DFT code, r²SCAN+rVV10 single point with Bader charges (6 atoms, 540 k-points): 25 s on 4 vCPUs (AMD EPYC)."]}}